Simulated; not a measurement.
{"formula": "PbSnTe2", "space_group": "R-3m", "property": "point defect", "of": {"defect": "Te vacancy"}, "method": {"name": "HSE06 supercell at one k-point, with the atoms held where r²SCAN+rVV10 left them after a search in PBEsol, and corrected for its size", "program": "VASP 6.6.1, with our DFT code for the band gap and the permittivities, our DFT code for the step to the valence-band top, and pydefect 0.10.1 for the correction", "known_error": "Seven anion vacancies' levels were 0.5 eV from measured ones on average. Any check of this hybrid's levels against measurement, here or in the notes, used r²SCAN's step from the supercell's highest filled level to the valence-band top. None was repeated with the hybrid's own step, which is used here. That step is calculated in our DFT code, and is taken to be the same in VASP."}, "notes": ["The remaining notes are on the crystal's structure and ground state.", "Without spin–orbit coupling, the gap in r²SCAN+rVV10 of a compound of Pb, Bi or Po can be far wider than the real one, as it is in PbTe and Bi₂Te₃.", "With spin–orbit coupling a gap in r²SCAN+rVV10 is usually too narrow, so it needn't be nearer the real one than the gap without."], "caution": "Some of these results are doubtful; see the notes after them.", "structure": {"cell": {"a": 4.534, "c": 22.218}, "sites": [["Pb", "3a", 0, 0, 0], ["Sn", "3b", 0, 0, 0.5], ["Te", "6c", 0, 0, 0.2473]], "relaxed_in": "r²SCAN+rVV10", "starting_structure": "a calculated one from the Materials Project"}, "values": {"host_band_gap_eV": 0.66, "stable_charges": [2, 0], "further_charges_may_be_stable": true, "transition_levels": [{"charges": "+2/0", "above_valence_band_eV": 0.46, "below_conduction_band_eV": 0.2}]}, "ground_state": {"method": "r²SCAN+rVV10", "program": "our DFT code", "energy_above_hull_meV_per_atom": 5, "magnetic_order": "none"}, "notes_on_the_results": {"notes": ["Charges from +2 to 0 were calculated, in a supercell of 48 atoms whose images lie 12.0 Å apart. There, at one mean-value k-point, away from Γ, VASP relaxed seven defect structures with PBEsol, and then, with r²SCAN+rVV10, the best at each charge that the defect held. A relaxation stops, often at its first step in the second functional, once it is predicted to gain under 4 meV more in the first or 8 meV in the second, and that gain is counted. One that runs out of steps may have up to 50 meV left. The size correction (after Kumagai and Oba) uses a static permittivity taken as over 200. In our DFT code's perturbation theory with r²SCAN a polar vibration is too near zero in frequency to fix the permittivity, and that vibration is taken as real and very soft.", "VASP then ran HSE06 on three of the defect's structures and on the perfect cell, with the atoms held. Those are the states that were stable in r²SCAN or might become so, and the hybrid hasn't tested any other charge. The valence-band top is the perfect cell's highest level, moved by HSE06's own step from its k-point to the true top, and the gap of 0.7 eV is HSE06's by our DFT code. Spin–orbit coupling is left out, and may narrow that gap by up to about 1 eV. The step from the perfect cell's highest filled level to the valence-band top is 0.37 eV, by two HSE06 runs in our DFT code on r²SCAN+rVV10's structures: the perfect supercell at its one k-point, and the crystal's own cell on a k-mesh. Having only one k-point shifts that level, usually downwards through the exact exchange, and counting the step from it cancels that error.", "As the Fermi level rises through the gap, the defect's charge goes from +2 to 0. (+2/0) lies 0.46 eV above the valence-band top and 0.20 eV below the conduction-band bottom. It takes more than one electron at once, but there the charge +1 lies 0.10 eV higher, so near that a negative U isn't shown. No negative state was found to be stable in the gap.", "Counting from the valence-band top, the study from r²SCAN+rVV10's energies, in the same gap, has (+2/0) at 0.40 eV.", "At a charge of +2, its 3 nearest Sn (at first 3.17 Å away) move by under 0.05 Å on average, and its 3 nearest Pb (at first 3.24 Å away) move about 0.05 Å outwards. At a charge of 0, its 3 nearest Sn (at first 3.17 Å away) move by under 0.05 Å on average, and its 3 nearest Pb (at first 3.24 Å away) move by up to 0.5 Å inwards.", "No run was made at a negative charge, since the search stops where PBEsol shows no level of the defect's own for more electrons, so such a state isn't ruled out."]}, "run_times": {"this_property": ["Our DFT code, r²SCAN single point, 2 runs (4 atoms): 4 s (64 k-points) and 7 s (256 k-points) on 4 vCPUs.", "Our DFT code, r²SCAN single point with band energies, 3 runs (4 atoms, 196 k-points): from 6 s (bands at 16 k-points) to 9 s (bands at 4 k-points) on 4 vCPUs, summing to 22 s.", "Our DFT code, HSE06 single point with band energies (4 atoms, 108 k-points, bands at 1 k-point): 13 s on 16 vCPUs (AMD EPYC).", "Our DFT code, r²SCAN DFPT Γ-point phonons, permittivity and Born charges with their ground state (4 atoms, 256 k-points, 1,372-point k-mesh for the density and further k-points of its own for the field's response): 5.5 min on 4 vCPUs (Intel Xeon Platinum 8259CL).", "Our DFT code, r²SCAN DFPT Γ-point phonons with their ground state (4 atoms, 1,323 k-points): 79 s on 4 vCPUs (AMD EPYC 9R45).", "pydefect, finite-size charge corrections, 8 runs: 2 to 3 s each on 4 vCPUs (AMD EPYC), summing to 19 s.", "Our DFT code, HSE06 single point of the perfect supercell for the step to the valence-band top (48 atoms, 1 k-point): 16 s on 16 vCPUs (Intel Xeon).", "Our DFT code, HSE06 single point with band edges for the step to the valence-band top (4 atoms, 196 k-points): 9 s on 16 vCPUs (Intel Xeon).", "Its runs, timed or not, include those on the perfect crystal, and the semilocal search for the defect's structures."]}}